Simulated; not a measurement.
{"formula": "AgRhTeO6", "space_group": "P-31c", "property": "magnetic moments under pressure", "method": {"name": "r²SCAN, from cells of slightly less and more volume with the shape and atoms relaxed, at 0 K", "program": "dft", "known_error": "In our tests of r²SCAN on three strongly magnetic metals, the net moment's fall with pressure was within 12% of the measured one in two of them, but three times too small in YFe₂, and in 29 crystals whose d ln m/d ln V was 1 or more, another meta-GGA found no magnetic order in half, and typically differed by a factor of two in the rest."}, "notes": ["The values leave out spin–orbit coupling.", "The remaining notes are on the crystal's structure and ground state.", "Without a U, r²SCAN can turn an insulating oxide or halide with moments into a metal.", "The magnetic orders were compared without spin–orbit coupling, which is strong on Rh, and can change which is lowest.", "r²SCAN can give a metal moments that are too large, or that the real one lacks, and can choose the wrong order."], "caution": "The crystal's structure or ground state is in some doubt; see the notes after the results.", "values": {"log_moment_slope_with_log_volume": 7.66, "hydrostatic_bulk_modulus_GPa": 74.8}, "structure": {"cell": {"a": 5.178, "c": 9.551}, "sites": [["Ag", "2b", 0, 0, 0], ["Rh", "2c", "1/3", "2/3", 0.25], ["Te", "2d", "2/3", "1/3", 0.25], ["O", "12i", 0.0029, 0.372, 0.6371]], "relaxed_in": "r²SCAN", "starting_structure": "a calculated one from the Alexandria database"}, "ground_state": {"method": "r²SCAN", "program": "dft", "energy_above_hull_meV_per_atom": 40, "magnetic_order": "antiferromagnetic"}, "notes_on_the_results": {"notes": ["With 2% less and more volume (steps of 0.02 in ln V), and the shape and atoms relaxed, in the same magnetic order, the pressure changes by +1.61 and −1.38 GPa, which is a bulk modulus of 74.8 GPa. Each 1% of volume changes a by 0.11% and c by 0.78%.", "The integral of the spin density's size, which is 0.13 μB per atom, changes by −17.64% when squeezed and by +12.99% when stretched, so d ln m/d ln V is 7.66.", "The remaining notes are on the crystal's structure and ground state.", "A distortion to a lower symmetry strains the crystal by up to 2.1% and shifts atoms by up to 0.05 Å, which is averaged out in the structure that is given."]}, "run_times": {"this_property": ["r²SCAN relaxation in a fixed cell, 9 runs (18 atoms, 432 k-points, spin-polarised): from 1.9 min (2 steps) to 4.2 min (6 steps) on 16 vCPUs (AMD EPYC), summing to 28 min."]}}